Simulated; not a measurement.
{"formula": "PdCrF6", "space_group": "R-3", "property": "altermagnetism and spin splitting", "method": {"name": "r²SCAN+U (U = 1 eV on Cr)", "program": "dft", "known_error": "Its classing of a given order agreed with a second analysis for all 137 antiferromagnets in our tests, so it is as sure as the calculated order and structure."}, "notes": ["The remaining notes are on the crystal's structure and ground state.", "r²SCAN+U can choose the wrong magnetic order, or give one to a crystal that really has none."], "caution": "The crystal's structure or ground state is in some doubt; see the notes after the results.", "structure": {"cell": {"a": 4.924, "c": 13.676}, "sites": [["Pd", "3a", 0, 0, 0], ["Cr", "3b", 0, 0, 0.5], ["F", "18f", 0.0211, 0.348, 0.0863]], "relaxed_in": "r²SCAN+U (U = 1 eV on Cr)", "starting_structure": "a calculated one from the Open Quantum Materials Database"}, "values": {"is_altermagnet": false, "largest_spin_moment_within_a_sphere_μB": 2.28}, "ground_state": {"method": "r²SCAN+U", "program": "dft", "energy_above_hull_meV_per_atom": 42, "magnetic_order": "antiferromagnetic"}, "notes_on_the_results": {"notes": ["In the calculated order, spins are opposed in 2/3 of the Cr–Pd pairs at 3.64 Å and in 2/3 of the Cr–Cr pairs at 4.92 Å. The real crystal's pattern can be another.", "It isn't an altermagnet, since a translation takes one spin's atoms to the other's, which makes the two spins' bands the same at every k-point. None of the orders that were searched is one.", "The remaining notes are on the crystal's structure and ground state.", "In its magnetic order, a distortion strains the crystal by up to 2.7% and shifts atoms by up to 0.07 Å, which is averaged out in the structure that is given.", "The crystal has moments on Pd, which has no U, and in our tests on such compounds the gap in r²SCAN+U was typically a third of HSE06's."]}}